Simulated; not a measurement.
{"material": "amorphous GeO₂", "defect": "W in place of Ge", "method": "These results are calculated by density functional theory, in the hybrid HSE06 unless a key names another functional. The film is modelled by 6 periodic cells, with no surface, which were chosen from 11 for a low energy and a wide gap. First the learned potential PET-MAD-S 1.6 quenched them from the melt at about 60 K/ps, with springs to keep hot anions from pairing. r²SCAN then aged each by keeping whichever of over 100 local disturbances lowered it, and r²SCAN+rVV10 relaxed it to zero stress. Plain r²SCAN then relaxed its atoms once more. Each site is a random Ge atom of a cell. The film only relaxes about the defect, and isn't melted or annealed with it, so an impurity that was there during growth may be bonded otherwise. Our plane-wave PAW DFT code relaxed each charge at fixed volume and spin, first in r²SCAN (500 eV) from distorted starts and from the neighbouring charges' structures, and then in HSE06 (450 eV) from the best of those, at the k-point (¼, ¼, ¼), with Γ too for the band edges. Spin–orbit coupling and zero-point motion are left out. Charged cells have Kumagai and Oba's correction, and vertical levels that of Gake et al., both in our own code, with the film's dielectric constants from perturbation theory in r²SCAN, at Γ in one to three of its cells.", "known_error": "In our tests, mostly on vacancies, H and main-group guests in oxides and nitrides, a site's thermodynamic level in HSE06 moved by 0.05 eV in VASP at the same structures (root mean square), by 0.2 in a cell four times as large, and by 0.2 with 60% more starts, which moved a mean of six sites by 0.1. Most hardly moved, and a few by 1 eV or more. Those starts moved HSE06's vertical levels by 0.4 eV, and formation energies in both HSE06 and r²SCAN by 0.2, apart from two sites in Si₃N₄. Where we compared them, HSE06's gaps of such cells lay from about 1.5 eV under measured ones (SiO₂ and AlN) to about 1 over (Nb₂O₅), so whether a level near an edge is in a real film's gap isn't settled.", "check_against_measurements": "In HSE06, eleven vertical levels in amorphous oxides were 0.9 eV from measured absorption, photoemission and detrapping energies (root mean square), which misses our bar of 0.6, though an absorption also has the attraction that these leave out. The error in a change was 1.2 eV, against 2.1 for predicting none. HSE06's thermodynamic levels in two silicate glasses failed against redox potentials in melts: under 80% of pairs were in order, and changes were worse than predicting none. A melt compensates each charge and these cells don't, and the errors follow the defect's charge, by about 1 eV for each unit.", "definitions": "A level is the Fermi level at which two relaxed charges are equal in energy, whatever barrier lies between them. A vertical level keeps the atoms of its first charge, and has no attraction between electron and hole. Each method's edges are its own highest filled and lowest empty levels of the same cell with nothing added. They can be tail states, and they and the film's own traps can lie on the miscoordinated atoms that a fast quench leaves. U is the level at which a charge gains an electron less that at which it loses one. It is given only at sites where every carrier is on or beside the defect, and the spin on the W changes in both steps with no bond between anions made or broken, so its mean needn't be the difference of the mean levels. A carrier counts as spread if under about half of it lies in a sphere of 15 atoms' volume. So small a cell can't hold a shallow, hydrogen-like state. A state with no unpaired electron is spin-restricted. Each method has its own state of each charge, which is the lowest that it found, except that one with a spread carrier has to be 0.7 eV lower to count, and one with a carrier trapped elsewhere 0.5 eV. Charges that weren't tried can be lower, as the film itself can trap further carriers. A bond is any contact within 0.45 Å of the covalent radii's sum that no third atom bridges at over 80°. Formation energies have the Fermi level at the method's own valence edge, and exchange atoms with bcc W and Ge. They leave out what the glass itself gained, where undoing the defect shows a gain. If the W held all the change, its formal valence would be the charge plus 4. An atom's spin or share is that in its Voronoi cell.", "charges_tried": ["+2", "+1", "0", "−1"], "site": "6 of 6", "place_angstrom": [11.34, 9.26, 7.46], "bonds_of_the_Ge_that_was_there_in_r2scan": "O at 1.73, O at 1.73, O at 1.73, O at 1.74 Å", "the_host_cells_atoms_by_number_of_bonds_in_r2scan": {"Ge": {"4": 36}, "O": {"2": 72}}, "structure_before_relaxing_made_from_the_r2scan_host": {"lattice_angstrom": [[12.216, -0.336, -0.375], [-0.352, 12.298, 0.174], [-0.378, 0.186, 11.481]], "positions_angstrom": {"Ge1": [4.86, 0.44, 0.19], "Ge2": [6.83, 8.52, 10.1], "Ge3": [-0.54, 3.35, 10.43], "Ge4": [0.73, 9.36, 10.86], "Ge5": [4.32, 2.21, 8.97], "Ge6": [9.07, 8.0, 1.31], "Ge7": [1.39, 0.42, 5.83], "Ge8": [5.92, 10.61, 8.27], "Ge9": [1.84, 3.31, 5.37], "Ge10": [2.24, 6.26, 4.77], "Ge11": [1.4, 2.48, 8.1], "Ge12": [0.03, 0.58, 3.05], "Ge13": [2.13, 7.08, 8.0], "Ge14": [7.05, 9.04, 5.98], "Ge15": [1.27, 8.75, 3.51], "Ge16": [6.58, 1.39, 7.22], "Ge17": [6.08, 2.75, 1.65], "Ge18": [10.29, 5.98, 3.48], "Ge19": [3.29, 4.46, 1.14], "Ge20": [4.14, 5.23, 9.86], "Ge21": [1.81, 9.72, 6.42], "Ge22": [4.03, 10.02, 10.54], "Ge23": [-0.35, 6.58, 10.3], "Ge24": [3.63, 7.49, 2.4], "Ge25": [1.88, 1.79, 1.03], "Ge26": [6.91, 4.95, 11.27], "Ge27": [7.38, 5.02, 2.96], "Ge28": [11.21, 3.07, 3.67], "Ge29": [9.01, 1.97, 5.55], "Ge30": [6.43, 7.96, 3.19], "Ge31": [9.42, 6.96, 6.29], "Ge32": [11.46, 10.01, 1.29], "Ge33": [9.22, 1.82, 8.48], "Ge34": [9.28, 11.52, 6.87], "Ge35": [8.71, 6.24, 9.04], "O36": [11.63, 1.87, 2.5], "O37": [2.03, 3.4, 1.7], "O38": [2.29, 3.55, 7.04], "O39": [2.88, 4.55, 10.86], "O40": [0.54, 10.41, 0.48], "O41": [0.18, 3.42, 8.85], "O42": [-0.02, 9.72, 9.33], "O43": [9.75, 2.62, 7.01], "O44": [10.88, 11.55, 1.84], "O45": [1.59, 0.6, 2.27], "O46": [3.52, 6.52, 8.88], "O47": [2.37, 8.69, 2.14], "O48": [0.56, 1.89, -0.12], "O49": [5.15, 1.23, 10.16], "O50": [9.58, 0.33, 5.34], "O51": [1.99, 6.26, 6.47], "O52": [7.41, 7.42, 8.84], "O53": [8.11, 7.6, -0.08], "O54": [2.33, 1.67, 4.97], "O55": [-0.35, 4.98, 11.04], "O56": [7.47, 2.04, 8.59], "O57": [10.27, 6.95, 2.03], "O58": [6.99, 3.31, 3.04], "O59": [6.51, 3.29, 11.62], "O60": [4.78, 3.91, 1.82], "O61": [9.41, 0.08, 8.22], "O62": [2.63, 1.84, 9.15], "O63": [5.15, 8.23, 2.01], "O64": [6.4, 11.95, 7.29], "O65": [4.89, 1.72, 7.39], "O66": [8.73, 5.37, 3.98], "O67": [9.08, 5.65, 7.42], "O68": [2.01, 11.43, 6.69], "O69": [8.31, 10.18, 6.35], "O70": [6.22, 6.23, 3.46], "O71": [10.04, 9.28, 0.63], "O72": [10.02, 8.15, 7.45], "O73": [4.78, 3.89, 8.95], "O74": [5.81, 9.23, 7.19], "O75": [5.75, 1.04, 1.59], "O76": [2.24, 9.49, 4.76], "O77": [9.56, 2.81, 4.15], "O78": [-0.15, 12.2, 4.83], "O79": [3.34, 1.26, 0.28], "O80": [10.88, 10.87, 7.05], "O81": [10.2, 6.75, 9.81], "O82": [3.65, 7.04, 4.11], "O83": [11.3, 4.65, 2.97], "O84": [0.3, 7.75, 11.42], "O85": [0.6, 6.76, 8.8], "O86": [2.43, 4.57, 4.33], "O87": [7.99, 8.47, 2.6], "O88": [8.1, 4.91, 10.01], "O89": [4.17, 11.19, 11.86], "O90": [10.01, 2.49, 9.87], "O91": [5.13, 8.65, 10.6], "O92": [2.62, 8.74, 7.64], "O93": [0.89, 7.09, 3.99], "O94": [7.26, 2.0, 5.72], "O95": [0.08, 3.34, 5.4], "O96": [2.45, 9.33, 10.61], "O97": [4.36, 10.87, 9.03], "O98": [10.63, 6.73, 5.05], "O99": [-0.19, 9.58, 3.14], "O100": [7.88, 5.41, 1.32], "O101": [7.87, 7.52, 5.71], "O102": [6.14, 9.1, 4.48], "O103": [7.12, 10.16, 9.5], "O104": [0.17, 9.12, 6.52], "O105": [5.48, 5.87, 10.8], "O106": [0.64, 1.18, 7.22], "O107": [3.06, 6.14, 1.46], "W108": [11.34, 9.26, 7.46]}}, "gap_in_hse06_ev": 5.16, "gap_in_r2scan_ev": 3.88, "levels": [{"charges": "+2/+1", "above_valence_edge_in_hse06_ev": 3.4, "below_conduction_edge_in_hse06_ev": 1.76, "above_valence_edge_in_r2scan_ev": 2.6}, {"charges": "+1/0", "above_valence_edge_in_hse06_ev": 3.64, "below_conduction_edge_in_hse06_ev": 1.52, "above_valence_edge_in_r2scan_ev": 2.58}, {"charges": "0/−1", "above_valence_edge_in_hse06_ev": 4.98, "below_conduction_edge_in_hse06_ev": 0.18, "above_valence_edge_in_r2scan_ev": 4.16}], "vertical_levels": [{"from_charge": "+1", "to_charge": "+2", "above_valence_edge_in_hse06_ev": 1.6, "below_conduction_edge_in_hse06_ev": 3.56}, {"from_charge": "0", "to_charge": "+1", "above_valence_edge_in_hse06_ev": 0.76, "below_conduction_edge_in_hse06_ev": 4.4}, {"from_charge": "−1", "to_charge": "0", "above_valence_edge_in_hse06_ev": 3.69, "below_conduction_edge_in_hse06_ev": 1.46}], "u_by_charge_in_hse06_ev": {"+1": 0.24, "0": 1.34}, "states_in_hse06": [{"charge": "+2", "unpaired_electrons": 0, "lowest_of_the_charges_tried_at_fermi_levels": "below 3.40 eV", "formation_energy_in_r2scan_ev": -4.88, "correction_included_in_hse06_ev": 1.27, "bonds_of_the_added_W": "O at 1.74, O at 1.76, O at 1.77, O at 1.78 Å", "unpaired_electrons_tried_in_either_method": [0], "starts": {"HSE06": 1, "r²SCAN": 8}, "largest_force_ev_per_angstrom": 0.013, "relaxed_positions_of_atoms_that_moved_over_0.15_angstrom": {"Ge4": [0.87, 9.34, 11.09], "Ge7": [1.6, 0.45, 5.75], "Ge19": [3.42, 4.45, 1.01], "Ge20": [4.28, 5.21, 9.73], "Ge21": [2.06, 9.8, 6.31], "Ge29": [8.96, 2.06, 5.67], "Ge31": [9.31, 6.82, 6.15], "Ge33": [9.16, 1.91, 8.64], "Ge34": [8.77, 11.64, 7.09], "O37": [2.31, 3.27, 1.61], "O39": [3.0, 4.58, 10.74], "O41": [0.07, 3.2, 8.82], "O42": [-0.03, 9.66, 9.48], "O43": [9.68, 2.66, 7.14], "O46": [3.66, 6.52, 8.77], "O49": [5.13, 1.36, 10.32], "O50": [9.37, 0.35, 5.53], "O54": [2.46, 1.75, 4.95], "O55": [-0.22, 4.98, 10.93], "O59": [6.75, 3.25, 11.69], "O60": [4.99, 4.06, 1.6], "O61": [9.37, 0.16, 8.44], "O64": [6.67, 11.99, 7.4], "O65": [4.87, 1.49, 7.5], "O68": [2.35, 11.48, 6.46], "O72": [10.13, 8.11, 7.24], "O73": [4.82, 3.84, 8.81], "O74": [5.72, 9.33, 7.11], "O75": [5.63, 1.13, 1.67], "O79": [3.18, 0.74, 0.26], "O80": [10.52, 10.89, 7.38], "O81": [10.33, 6.79, 9.61], "O85": [0.71, 6.88, 8.77], "O88": [8.28, 4.94, 10.08], "O89": [4.43, 11.17, 11.89], "O94": [7.2, 2.11, 5.82], "O104": [0.25, 9.63, 6.58], "O105": [5.64, 5.8, 10.65], "O106": [0.86, 1.0, 7.23]}}, {"charge": "+1", "unpaired_electrons": 1, "carriers": "on or beside the defect", "lowest_of_the_charges_tried_at_fermi_levels": "above 3.40 eV and below 3.64 eV", "formation_energy_in_r2scan_ev": -2.28, "correction_included_in_hse06_ev": 0.37, "bonds_of_the_added_W": "O at 1.80, O at 1.81, O at 1.82, O at 1.84 Å", "atoms_with_most_spin": [{"atom": "W108", "spin": 0.7}], "unpaired_electrons_tried_in_either_method": [1], "starts": {"HSE06": 1, "r²SCAN": 11}, "largest_force_ev_per_angstrom": 0.018, "relaxed_positions_of_atoms_that_moved_over_0.15_angstrom": {"Ge4": [0.78, 9.33, 11.05], "Ge7": [1.52, 0.46, 5.76], "Ge21": [1.88, 9.77, 6.3], "Ge31": [9.4, 6.78, 6.23], "Ge34": [9.14, 11.59, 6.99], "O40": [0.59, 10.39, 0.64], "O42": [-0.27, 9.68, 9.64], "O50": [9.43, 0.29, 5.41], "O68": [2.17, 11.46, 6.53], "O69": [8.43, 10.07, 6.55], "O72": [10.27, 7.91, 7.31], "O80": [10.82, 11.02, 7.24], "O104": [0.12, 9.49, 6.36]}}, {"charge": "0", "unpaired_electrons": 0, "carriers": "on or beside the defect", "lowest_of_the_charges_tried_at_fermi_levels": "above 3.64 eV and below 4.98 eV", "formation_energy_in_r2scan_ev": 0.31, "bonds_of_the_added_W": "O at 1.71, O at 1.81, O at 1.84, O at 1.96, Ge at 2.70 Å", "unpaired_electrons_tried_in_either_method": [0, 2], "starts": {"HSE06": 1, "r²SCAN": 18}, "largest_force_ev_per_angstrom": 0.033, "relaxed_positions_of_atoms_that_moved_over_0.15_angstrom": {"Ge4": [0.83, 9.31, 10.99], "Ge17": [6.2, 2.76, 1.54], "Ge19": [3.41, 4.5, 1.02], "Ge20": [4.25, 5.24, 9.73], "Ge21": [1.64, 9.66, 6.49], "Ge26": [7.06, 4.91, 11.17], "Ge29": [8.96, 2.15, 5.66], "Ge31": [9.74, 7.29, 6.34], "Ge34": [9.18, 11.64, 6.82], "O36": [11.39, 1.85, 2.54], "O37": [2.27, 3.34, 1.6], "O39": [2.95, 4.66, 10.75], "O42": [0.08, 9.57, 9.39], "O43": [9.64, 2.72, 7.16], "O45": [1.55, 0.77, 2.43], "O46": [3.67, 6.52, 8.73], "O50": [9.56, 0.52, 5.38], "O53": [8.23, 7.61, -0.19], "O59": [6.74, 3.24, 11.55], "O60": [4.97, 4.0, 1.55], "O66": [8.7, 5.48, 3.88], "O67": [9.29, 5.86, 7.33], "O69": [8.29, 10.34, 6.13], "O72": [9.52, 9.22, 8.61], "O76": [2.12, 9.41, 4.83], "O77": [9.52, 3.02, 4.31], "O79": [3.16, 0.77, 0.29], "O80": [10.79, 10.86, 6.92], "O81": [10.36, 6.84, 9.61], "O85": [0.75, 6.61, 8.89], "O88": [8.29, 4.94, 9.94], "O89": [4.39, 11.16, 11.82], "O90": [9.97, 2.39, 9.99], "O101": [8.1, 7.66, 5.72], "O104": [0.03, 9.07, 6.7], "O105": [5.63, 5.79, 10.64], "W108": [10.98, 9.25, 7.73]}}, {"charge": "−1", "unpaired_electrons": 1, "carriers": "on or beside the defect", "lowest_of_the_charges_tried_at_fermi_levels": "above 4.98 eV", "formation_energy_in_r2scan_ev": 4.47, "correction_included_in_hse06_ev": 0.2, "bonds_of_the_added_W": "O at 1.71, O at 1.96, O at 1.97, O at 2.03, O at 2.38, Ge at 2.62 Å", "atoms_with_most_spin": [{"atom": "W108", "spin": 0.74}, {"atom": "O80", "spin": 0.11, "from_the_added_atom_angstrom": 2.0, "bonds": "Ge at 1.72, W at 1.96 Å"}], "other_minima": [{"uncorrected_energy_over_this_in_hse06_ev": 0.35, "unpaired_electrons": 1}], "unpaired_electrons_tried_in_either_method": [1, 3], "starts": {"HSE06": 2, "r²SCAN": 18}, "largest_force_ev_per_angstrom": 0.03, "relaxed_positions_of_atoms_that_moved_over_0.15_angstrom": {"Ge4": [0.83, 9.33, 11.02], "Ge7": [1.28, 0.37, 5.95], "Ge15": [1.18, 8.66, 3.65], "Ge17": [6.25, 2.79, 1.46], "Ge19": [3.44, 4.55, 1.01], "Ge20": [4.31, 5.28, 9.73], "Ge21": [1.51, 9.61, 6.66], "Ge22": [4.12, 9.93, 10.61], "Ge26": [7.16, 4.98, 11.15], "Ge31": [9.64, 7.35, 6.25], "Ge35": [8.81, 6.34, 8.83], "O36": [11.47, 1.86, 2.53], "O37": [2.32, 3.37, 1.59], "O39": [2.98, 4.76, 10.75], "O40": [0.61, 10.36, 0.65], "O42": [0.18, 9.69, 9.46], "O45": [1.6, 0.79, 2.42], "O46": [3.79, 6.54, 8.69], "O47": [2.31, 8.7, 2.31], "O50": [9.79, 0.44, 5.4], "O53": [8.29, 7.64, -0.23], "O54": [2.32, 1.58, 5.16], "O55": [-0.59, 5.02, 11.02], "O59": [6.84, 3.29, 11.51], "O60": [5.02, 4.05, 1.47], "O64": [6.2, 11.91, 7.27], "O67": [9.13, 5.85, 7.21], "O68": [1.77, 11.33, 6.83], "O69": [8.16, 10.46, 6.07], "O72": [9.33, 9.29, 8.66], "O75": [5.72, 1.15, 1.48], "O76": [1.98, 9.4, 4.98], "O77": [9.54, 2.92, 4.28], "O79": [3.18, 0.84, 0.26], "O80": [10.86, 10.64, 6.96], "O81": [10.5, 6.98, 9.25], "O85": [0.94, 6.52, 9.0], "O87": [7.92, 8.52, 2.45], "O88": [8.46, 5.08, 10.0], "O89": [4.4, 11.17, 11.83], "O90": [9.97, 2.33, 9.95], "O93": [0.94, 6.94, 3.98], "O96": [2.56, 9.23, 10.92], "O97": [4.26, 10.73, 9.05], "O98": [10.67, 6.83, 4.89], "O99": [-0.28, 9.47, 3.22], "O101": [8.0, 7.69, 5.57], "O103": [6.96, 10.2, 9.52], "O104": [0.04, 8.79, 6.95], "O105": [5.72, 5.82, 10.61], "W108": [10.84, 8.94, 7.95]}}]}